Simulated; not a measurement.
{"formula": "Sr3Ga9Al2", "space_group": "Immm", "property": "orbital make-up of the electronic states", "method": {"name": "r²SCAN, with Löwdin's projections of the states", "program": "our DFT code", "known_error": "In our tests on 61 crystals, our DFT code and VASP agreed within 0.05 eV on a centre and 1 point on a share nine times in ten, but another choice of orbitals often changes a share by 10 to 60% of itself, and typically moves a centre by 0.1 eV, or by 0.3 for an early metal's d and 0.7 for a metal's p."}, "notes": ["Our DFT code projects the states on free atoms' orbitals, made orthogonal by Löwdin's method, and our own script averages over energy, so counts and shares are approximate.", "A shell's centre is the mean energy of the middle 80% of its filled states, over all its element's atoms, and its marks are the means around their 10% and 90% points. Its count includes its share of the bonds, so a formally empty shell has one too.", "Energies are from the Fermi level, and states are counted down to −17 eV. A shell may have gaps between its marks, so its centre is a mean and needn't be a level. Weight in a distant band can pull a mark far out, and the centre too.", "Densities of states are of both spins, and are converged to about 5%, except beside narrow peaks and in dips. Those at the Fermi level are averaged over about 0.1 eV, so beside a steep edge they take in its tail.", "The rest of the states lies in shells that aren't named, such as most elements' outer s, or in no orbital, as between the atoms. Most metals' empty p shells aren't projected on, so their neighbours' counts and shares take in part of that weight.", "The empty d shell of Sr is projected on for the shares, and not for the counts.", "The d shell of Sr is wide enough to take in part of the neighbours' states, so its weight at the Fermi level can be too high."], "values": {"filled_shells": {"Ga 4s": {"electrons_per_atom": 1.2, "centre_eV": -6.25, "lower_mark_eV": -9.4, "upper_mark_eV": -1.9}, "Ga 4p": {"electrons_per_atom": 2.3, "centre_eV": -3.14, "lower_mark_eV": -7.6, "upper_mark_eV": -0.7}, "Al 3p": {"electrons_per_atom": 2.1, "centre_eV": -3.55, "lower_mark_eV": -8.2, "upper_mark_eV": -0.6}}, "states_at_the_fermi_level_per_eV_per_atom": 0.35, "mean_states_per_eV_per_atom_in_ranges_from_the_fermi_level": {"−1.5 to 0 eV": 0.36, "−0.3 to 0 eV": 0.36, "0 to 0.3 eV": 0.34, "0 to 1.5 eV": 0.34}, "shares_at_the_fermi_level_percent": {"Ga 4p": 48, "Sr 4d": 22, "Ga 4s": 13, "Al 3p": 12, "the rest": 7}, "states_at_the_fermi_level_per_eV_per_atom_of_its_element": {"Sr 4d": 0.35, "Ga 4s": 0.068, "Ga 4p": 0.26, "Al 3p": 0.28}}, "structure": {"cell": {"a": 4.368, "b": 10.231, "c": 13.174}, "sites": [["Sr", "2a", 0, 0, 0], ["Sr", "4i", 0, 0, 0.3143], ["Ga", "2d", 0.5, 0, 0.5], ["Ga", "8l", 0, 0.2725, 0.1452], ["Ga", "8l", 0, 0.3707, 0.3373], ["Al", "4h", 0, 0.217, 0.5]], "relaxed_in": "r²SCAN", "starting_structure": "a calculated one from the Alexandria database"}, "ground_state": {"method": "r²SCAN", "program": "our DFT code", "energy_above_hull_meV_per_atom": 100, "magnetic_order": "none"}, "notes_on_the_results": {"notes": ["Within 1.5 eV of the Fermi level the density of states, per eV and atom and averaged over about 0.1 eV, is highest (0.44) at the lower end of that range. Within 1.5 eV of the Fermi level it is lowest (0.26) at +0.40 eV."]}, "run_times": {"this_property": ["Our DFT code, r²SCAN single point with density of states, 2 runs (14 atoms, 9×9×9 k-mesh, 16×16×16 k-mesh for the density of states): 79 to 89 s each on 16 vCPUs (AMD EPYC).", "Of these, the runs added for the analysis of the shells (methods run: r²SCAN) used 24 vCPU-minutes.", "Of these, the runs added for the analysis of the Fermi level (methods run: r²SCAN) used 21 vCPU-minutes.", "A calculation may also rest on runs that weren't added for it."]}}